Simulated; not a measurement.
{"formula": "MnRh5", "space_group": "Cmmm", "property": "magnetic ground state among collinear orders", "method": {"name": "r²SCAN", "program": "dft", "known_error": "On metals of V to Ni other than oxides and halides in our tests, it told rightly whether a magnet has a net moment or is an antiferromagnet in 82 of 96, made strong magnets' net moments 14% too large on average, and gave moments to 13 of 22 that have no magnetic order. Its competing phases and elements may have used any of our builds. Put on one zero, their energies agreed within 0.13 meV per atom in nine of ten, but about one magnetic run in fifty ended in another state."}, "notes": ["The moments are spins alone, and a site's is that within a sphere whose radius is about 0.4 of its atom's shortest bond.", "A label such as Rh1 counts that element's sites, in the structure's order.", "The polarisation is averaged over about 0.1 eV.", "Moments that are too large can reverse the polarisation's sign, as they do in iron.", "In our tests r²SCAN made most magnetic metals' net moments too large, a few by over half. A weak moment can be several times too large, and even a large one may not be real."], "caution": "Some of these results are doubtful; see the notes after them.", "structure": {"cell": {"a": 3.796, "b": 11.438, "c": 3.796}, "sites": [["Mn", "2a", 0, 0, 0], ["Rh", "2c", 0.5, 0, 0.5], ["Rh", "4i", 0, 0.3327, 0], ["Rh", "4j", 0, 0.167, 0.5]], "relaxed_in": "r²SCAN", "starting_structure": "a calculated one from the Alexandria database"}, "values": {"magnetic_order": "ferromagnetic", "kind_of_order_is_decided_in_this_method": true, "net_moment_μB_per_formula_unit": 1.97, "magnetisation_T": 0.28, "site_moments_μB": {"Mn": 3.68, "Rh1": -0.13, "Rh2": -0.45, "Rh3": -0.36}, "spin_polarisation_at_fermi_level_percent": 25, "list_of_orders": [{"order": "parallel spins", "energy_meV_per_magnetic_atom": 0}, {"order": "spins opposed in half of the Mn–Mn pairs at 3.80 Å and none at 6.03 Å", "energy_meV_per_magnetic_atom": 42}, {"order": "spins opposed in 1/4 of the Mn–Mn pairs at 3.80 Å and none at 6.03 Å", "energy_meV_per_magnetic_atom": 48}, {"order": "spins opposed in all of the Mn–Mn pairs at 3.80 Å and half at 6.03 Å", "energy_meV_per_magnetic_atom": 48}]}, "ground_state": {"method": "r²SCAN", "program": "dft", "energy_above_hull_meV_per_atom": 18}, "notes_on_the_results": {"notes": ["By their coarse meshes of k-points, the list's energies can be several meV off.", "The opposed moments on Rh are too small to count in the order's name, and over 0.5 μB they would make it ferrimagnetic.", "This is the lowest state found from eight collinear starts. The list's distances and energies, per Mn, are from rougher runs with fewer k-points, on the structure relaxed from parallel spins. With the two compared states relaxed and with the full k-points, the best other state lies 40 meV per Mn higher. The list leaves out further states, from +84 up."]}}